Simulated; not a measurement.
{"formula": "Mg2C", "space_group": "Fm-3m", "property": "dielectric response", "method": {"name": "r²SCAN perturbation theory, at 0 K", "program": "dft", "known_error": "In our tests against measurements, in r²SCAN, electronic permittivities of main-group and closed-shell compounds were typically 4% too high (65 crystals), and static ones under 20 were 4% off (85, mostly measured at room temperature)."}, "notes": ["In our tests on crystals that have gaps under 1.5 eV and no Pb or Bi, the electronic permittivity was up to 40% off.", "The indices and the reflectance, at normal incidence, hold well below the gap and above the vibrations, and the polarisability is by Clausius and Mossotti's relation.", "The listed frequencies are harmonic, at Γ and transverse, with each degenerate set given once. Stability away from Γ wasn't calculated.", "The remaining notes are on the crystal's structure and ground state.", "The gap in r²SCAN is typically 20 to 30% too narrow, by our tests."], "values": {"static_permittivity": 15.1, "electronic_permittivity": 7.76, "ionic_permittivity": 7.38, "refractive_index": 2.78, "principal_refractive_indices": [2.785, 2.785, 2.785], "birefringence": 0.0, "reflectance_below_the_gap": 0.222, "electronic_polarisability_Å3_per_formula_unit": 6.59, "static_permittivity_tensor": [[15.1, 0, 0], [0, 15.1, 0], [0, 0, 15.1]], "electronic_permittivity_tensor": [[7.76, 0, 0], [0, 7.76, 0], [0, 0, 7.76]], "born_charges_e": [{"site": "Mg", "mean": 1.57}, {"site": "C", "mean": -3.15}], "infrared_active_frequencies_cm-1": [415], "permittivity_that_each_adds": [7.38], "other_optical_frequencies_cm-1": [381], "highest_polar_longitudinal_frequency_cm-1": 580}, "structure": {"cell": {"a": 5.422}, "sites": [["Mg", "8c", 0.25, 0.25, 0.25], ["C", "4a", 0, 0, 0]], "relaxed_in": "r²SCAN", "starting_structure": "a calculated one from the Materials Cloud three-dimensional crystals database, as copied in the data set Massive Atomic Diversity"}, "ground_state": {"method": "r²SCAN", "program": "dft", "energy_above_hull_meV_per_atom": 161, "magnetic_order": "none"}, "notes_on_the_results": {"notes": ["The ions' part of the static permittivity comes from the vibration at 415 cm⁻¹, whose kinetic energy is 80% C and 20% Mg.", "The lowest optical vibration's kinetic energy is 100% Mg, and the highest one's 80% C and 20% Mg.", "The structure's symmetry forbids piezoelectricity."]}, "run_times": {"this_property": ["r²SCAN DFPT Γ-point phonons, permittivity and Born charges with their ground state (3 atoms, 7×7×7 k-mesh, 8×8×8 k-mesh for the field's response in a reduced basis): 17 s on 4 vCPUs (AMD EPYC)."]}}